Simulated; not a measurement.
{"formula": "Ba2YBiO6", "space_group": "Fm-3m", "property": "electric field gradients and quadrupole couplings", "method": {"name": "r²SCAN", "program": "dft", "known_error": "In our tests on 74 crystals, 83 quadrupole couplings of various elements lay typically 10% from the measured ones, and within 25% four times in five, though small ones can be far off."}, "notes": ["The gradients are for atoms at rest. Vzz is the tensor's principal value of largest size. A coupling is the size of eQVzz/h, for the isotope's tabulated quadrupole moment Q (Stone, IAEA, INDC(NDS)-0833, 2021).", "Spin–orbit coupling is left out, which can move the gradients at and beside Bi. In our tests it moved some heavy elements' by next to nothing, and Bi's in Bi₂Se₃ by over half.", "The remaining notes are on the crystal's structure and ground state.", "A real form can lie above another if it is made at high pressure or temperature. DFT can also misrank two forms, as r²SCAN puts rutile above anatase, and hcp Co above bcc.", "The gap in r²SCAN is typically 20 to 30% too narrow, by our tests."], "structure": {"cell": {"a": 8.604}, "sites": [["Ba", "8c", 0.25, 0.25, 0.25], ["Y", "4a", 0, 0, 0], ["Bi", "4b", 0.5, 0.5, 0.5], ["O", "24e", 0.2572, 0, 0]], "relaxed_in": "r²SCAN", "starting_structure": "a measured one from the Crystallography Open Database"}, "values": {"sites": {"Ba": {"Vzz_1e21_V_per_m2": 0.0}, "Y": {"Vzz_1e21_V_per_m2": 0.0}, "Bi": {"Vzz_1e21_V_per_m2": 0.0}, "O": {"Vzz_1e21_V_per_m2": 7.43, "asymmetry": 0.0, "Vzz_axis": "along ⟨100⟩ (along its bonds to Bi and Y)", "isotope": "17O", "quadrupole_coupling_size_MHz": 4.6, "highest_NQR_line_MHz": 1.38}}}, "ground_state": {"method": "r²SCAN", "program": "dft", "energy_above_hull_meV_per_atom": 7, "magnetic_order": "none"}, "notes_on_the_results": {"notes": ["By Löwdin's projections, O's p orbital along the axis of Vzz holds 1.52 electrons, and the two across it 1.75 each on average. These counts move charge from anions to cations, so they compare only between sites with like neighbours, and to about 0.03 electron. They can explain a change of tens of percent in a gradient, but no smaller one.", "The remaining notes are on the crystal's structure and ground state.", "The crystal lies 7 meV per atom above another structure of this formula, one built by analogy with a form of Ba₂TbBiO₆, in space group C2/m."]}, "run_times": {"this_property": ["r²SCAN single point with electric field gradients (10 atoms, 6×6×6 k-mesh): 3 s on 4 vCPUs (AMD EPYC).", "r²SCAN single point (10 atoms, 6×6×6 k-mesh): 7 s on 4 vCPUs (AMD EPYC).", "Together these used 40 vCPU-seconds."]}}